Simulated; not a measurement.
{"formula": "(H3O)SbF6", "space_group": "I2_13", "property": "band gap under pressure", "method": {"name": "r²SCAN+rVV10, from cells of slightly less and more volume with the shape and atoms relaxed, at 0 K", "program": "dft", "known_error": "In our tests of r²SCAN on nine mostly stiff crystals without moments, the gap's dE/d ln V was on average 1.0 eV from the measured one and its dE/dP 7 meV per GPa, though a soft crystal's error per GPa can be many times that."}, "notes": ["Its molecules, chains or layers are only weakly bound to one another, so the modulus, and any slope per GPa, is rough.", "The slopes leave out spin–orbit coupling, which can change them.", "The remaining notes are on the crystal's structure and ground state.", "In a crystal of molecules, the gap in r²SCAN+rVV10 was typically 35 to 45% narrower than by G₀W₀ in our tests."], "caution": "Some of these results are doubtful; see the notes after them.", "structure": {"cell": {"a": 9.943}, "sites": [["Sb", "8a", 0.2489, 0.2489, 0.2489], ["O", "8a", -0.0059, -0.0059, -0.0059], ["H", "24c", 0.0459, 0.4465, 0.9247], ["F", "24c", 0.1032, 0.1492, 0.3144], ["F", "24c", 0.1008, 0.3576, 0.8038]], "relaxed_in": "r²SCAN+rVV10", "starting_structure": "a measured one from the Crystallography Open Database"}, "values": {"gap_slope_with_pressure_meV_per_GPa": -15.7, "gap_slope_with_log_volume_eV": 0.41, "least_direct_gap_slope_with_log_volume_eV": -0.65, "hydrostatic_bulk_modulus_GPa": 26.1}, "ground_state": {"method": "r²SCAN+rVV10", "program": "dft", "energy_above_hull_meV_per_atom": 0, "band_gap_eV": 5.91, "band_gap_with_spin_orbit_eV": 5.92, "magnetic_order": "none"}, "notes_on_the_results": {"notes": ["With 2% less and more volume (steps of 0.02 in ln V), and the shape and atoms relaxed, the pressure changes by +0.56 and −0.48 GPa, which is a bulk modulus of 26.1 GPa.", "The r²SCAN+rVV10 gap changes by −8 meV when squeezed and by +8 meV when stretched, so dE/d ln V is 0.41 eV and dE/dP is −15.7 meV per GPa.", "The least direct gap changes by +14 meV when squeezed and by −12 meV when stretched, so its dE/d ln V is −0.65 eV and its dE/dP is 24.9 meV per GPa.", "A slope of under 1 eV in the volume is within the method's error, so even its sign is unsure.", "The remaining notes are on the crystal's structure and ground state.", "Its volume ends 5% smaller than in the measured structure from which it began. The calculation leaves out thermal and zero-point expansion."]}, "run_times": {"this_property": ["r²SCAN+rVV10 relaxation in a fixed cell, 3 runs (44 atoms, 5×5×5 k-mesh): from 19 s (1 step) to 39 s (6 steps) on 16 vCPUs (Intel Xeon), summing to 88 s.", "r²SCAN+rVV10 single point with band energies, 3 runs (44 atoms, 3×3×3 k-mesh): from 6 s to 12 s (both of those: bands at 8 k-points) on 16 vCPUs, summing to 26 s.", "Together these used 30 vCPU-minutes."]}}